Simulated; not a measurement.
{"formula": "C20H19NO4S", "space_group": "P1", "property": "orbital make-up of the electronic states", "method": {"name": "r²SCAN+rVV10, with Löwdin's projections of the states", "program": "our DFT code", "known_error": "In our tests on 61 crystals, our DFT code and VASP agreed within 0.05 eV on a centre and 1 point on a share nine times in ten, but another choice of orbitals often changes a share by 10 to 60% of itself, and typically moves a centre by 0.1 eV, or by 0.3 for an early metal's d and 0.7 for a metal's p."}, "notes": ["Our DFT code projects the states on free atoms' orbitals, made orthogonal by Löwdin's method, and our own script averages over energy, so counts and shares are approximate.", "A shell's centre is the mean energy of the middle 80% of its filled states, over all its element's atoms, and its marks are the means around their 10% and 90% points. Its count includes its share of the bonds, so a formally empty shell has one too.", "Energies are from the valence-band top, and states are counted down to −12 eV. A shell may have gaps between its marks, so its centre is a mean and needn't be a level. Weight in a distant band can pull a mark far out, and the centre too.", "The shares of the highest filled and the lowest empty state are means over any states that are degenerate with them. Those within 0.3 eV can differ, since a flatter band nearby can outweigh that state.", "The rest of the states lies in shells that aren't named, such as most elements' outer s, or in no orbital, as between the atoms.", "The remaining notes are on the crystal's structure and ground state.", "In a crystal of molecules, the gap in r²SCAN+rVV10 was typically 35 to 45% narrower than by G₀W₀ in our tests."], "caution": "Some of these results are doubtful; see the notes after them.", "structure": {"cell": {"a": 5.396, "b": 7.996, "c": 10.474, "alpha": 99.94, "beta": 104.63, "gamma": 93.65}, "sites": [["C", "1a", 0, 0, 0], ["C", "1a", -0.0016, 0.171, 0.9581], ["C", "1a", 0.0038, 0.4914, 0.8856], ["C", "1a", 0.0498, 0.0102, 0.1518], ["C", "1a", 0.1447, 0.5199, 0.3109], ["C", "1a", 0.1644, 0.2164, 0.8839], ["C", "1a", 0.1669, 0.3762, 0.848], ["C", "1a", 0.1796, 0.5796, 0.447], ["C", "1a", 0.2253, 0.0754, 0.4498], ["C", "1a", 0.3065, 0.1069, 0.2305], ["C", "1a", 0.3248, 0.5744, 0.2474], ["C", "1a", 0.396, 0.6929, 0.522], ["C", "1a", 0.4231, 0.7531, 0.6673], ["C", "1a", 0.5387, 0.6891, 0.3209], ["C", "1a", 0.5635, 0.2612, 0.5928], ["C", "1a", 0.5763, 0.7471, 0.4581], ["C", "1a", 0.5978, 0.2461, 0.451], ["C", "1a", 0.6744, 0.8517, 0.7527], ["C", "1a", 0.829, 0.2851, 0.9918], ["C", "1a", 0.8331, 0.4446, 0.9565], ["H", "1a", -0.0231, 0.4318, 0.2532], ["H", "1a", 0.0111, 0.6167, 0.86], ["H", "1a", 0.0441, 0.8814, 0.1744], ["H", "1a", 0.041, 0.5408, 0.4984], ["H", "1a", 0.1442, 0.9296, 0.9639], ["H", "1a", 0.295, 0.1273, 0.8571], ["H", "1a", 0.2985, 0.4123, 0.7921], ["H", "1a", 0.2976, 0.5266, 0.1409], ["H", "1a", 0.5118, 0.3861, 0.631], ["H", "1a", 0.6121, 0.3693, 0.4206], ["H", "1a", 0.679, 0.733, 0.2725], ["H", "1a", 0.6892, 0.9784, 0.7268], ["H", "1a", 0.693, 0.2483, 0.0452], ["H", "1a", 0.7306, 0.2325, 0.6655], ["H", "1a", 0.7461, 0.8345, 0.5134], ["H", "1a", 0.7043, 0.5341, 0.9846], ["H", "1a", 0.7617, 0.1789, 0.4376], ["H", "1a", 0.838, 0.7894, 0.7309], ["H", "1a", 0.8966, 0.0684, 0.1888], ["O", "1a", 0.0301, 0.9777, 0.4144], ["O", "1a", 0.2478, 0.7217, 0.7172], ["O", "1a", 0.3489, 0.1353, 0.5803], ["O", "1a", 0.4695, 0.1577, 0.1802], ["N", "1a", 0.3586, 0.1434, 0.3703], ["S", "1a", 0.6834, 0.8739, 0.928]], "relaxed_in": "r²SCAN+rVV10", "starting_structure": "a measured one from the Crystallography Open Database"}, "values": {"filled_shells": {"C 2p": {"electrons_per_atom": 2.7, "centre_eV": -5.26, "lower_mark_eV": -9.4, "upper_mark_eV": -1.5}, "H 1s": {"electrons_per_atom": 0.7, "centre_eV": -5.9, "lower_mark_eV": -9.7, "upper_mark_eV": -2.9}, "O 2p": {"electrons_per_atom": 4.5, "centre_eV": -4.29, "lower_mark_eV": -7.9, "upper_mark_eV": -1.5}, "N 2p": {"electrons_per_atom": 3.2, "centre_eV": -6.03, "lower_mark_eV": -11.9, "upper_mark_eV": -1.7}, "S 3p": {"electrons_per_atom": 4.0, "centre_eV": -2.08, "lower_mark_eV": -6.1, "upper_mark_eV": -0.1}}, "shares_within_0.3_eV_of_the_valence_band_top_percent": {"S 3p": 77, "C 2p": 15, "H 1s": 6, "O 2p": 1, "the rest": 2}, "shares_within_0.3_eV_of_the_conduction_band_bottom_percent": {"C 2p": 74, "O 2p": 19, "H 1s": 4, "the rest": 4}, "shares_of_the_highest_filled_state_percent": {"S 3p": 79, "C 2p": 13, "H 1s": 6, "O 2p": 1, "the rest": 2}, "shares_of_the_lowest_empty_state_percent": {"C 2p": 74, "O 2p": 19, "H 1s": 4, "the rest": 4}}, "ground_state": {"method": "r²SCAN+rVV10", "program": "our DFT code", "energy_above_hull_meV_per_atom": 190, "magnetic_order": "none"}, "notes_on_the_results": {"notes": ["What a shell has below the lowest energy that is counted, as in the 2s bands of N, O and F, is left out, so its count can be short. That limit may run through a band here, so the marks and centres of N 2p may depend on it."]}, "run_times": {"this_property": ["Our DFT code, r²SCAN+rVV10 single point with density of states (45 atoms, 60 k-points, 462-point k-mesh for the density of states): 2.1 min on 16 vCPUs (AMD EPYC)."]}}